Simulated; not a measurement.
{"formula": "Nb3Sb2Te5", "space_group": "I-43m", "property": "point defect", "of": {"defect": "Sb vacancy"}, "method": {"name": "HSE06 supercell at one k-point, with the atoms held where r²SCAN left them after a search in PBEsol, and corrected for its size", "program": "VASP 6.6.1, with our DFT code for the band gap and the permittivities, and pydefect 0.10.1 for the correction", "known_error": "This sort of defect wasn't checked systematically, but donors' levels deeper than 0.1 eV were 0.3 eV from measured ones on average, and anion vacancies' 0.5 eV."}, "caution": "Some of these results are doubtful; see the notes after them.", "structure": {"cell": {"a": 9.892}, "sites": [["Nb", "12e", 0.3429, 0, 0], ["Sb", "8c", 0.1659, 0.1659, 0.1659], ["Te", "8c", 0.3368, 0.3368, 0.3368], ["Te", "12d", 0.25, 0.5, 0]], "relaxed_in": "r²SCAN", "starting_structure": "a calculated one from the Materials Project"}, "values": {"host_band_gap_eV": 1.25, "stable_charges": null, "transition_levels": [{"charges": "+1/0", "above_valence_band_eV": 0.47, "below_conduction_band_eV": 0.78}, {"charges": "0/-2", "above_valence_band_eV": null, "below_conduction_band_eV": null}]}, "ground_state": {"method": "r²SCAN", "program": "our DFT code", "energy_above_hull_meV_per_atom": 6, "magnetic_order": "none"}, "notes_on_the_results": {"notes": ["Charges from +3 to −3 were calculated, in a supercell of 60 atoms whose images lie 9.9 Å apart. There, at one mean-value k-point, away from Γ, VASP relaxed 20 defect structures with PBEsol, and then, with r²SCAN, the best at each charge that the defect held. A relaxation stops, often at its first step in the second functional, once it is predicted to gain under 4 meV more in the first or 8 meV in the second, and that gain is counted. One that runs out of steps may have up to 50 meV left. The size correction (after Kumagai and Oba) uses a static permittivity of 24.", "VASP then ran HSE06 on seven of the defect's structures and on the perfect cell, with the atoms held. Those are the states that were stable in r²SCAN or might become so, and the hybrid hasn't tested any other charge. The valence-band top is the perfect cell's highest level, moved by r²SCAN's step from its k-point to the true top, and the gap of 1.2 eV is HSE06's by our DFT code. These values leave out spin–orbit coupling, which narrows the ground state's gap by 0.08 eV.", "At a charge of −1 it was run only without spin, between two states that have spin. So a lower state there may have been missed, and the level that skips it isn't settled.", "A charge of +2 or +3 isn't counted, since its last carriers are probably the band's own, which only so small a cell holds near the defect.", "A carrier is widely spread in the hybrid. In so small a cell its exchange with itself and the size correction then make its level too deep, so that isn't settled.", "As the Fermi level rises through the gap, the defect's charge seems to go from +3 to +2, then +1, then 0, then −2. (+3/+2) isn't settled, and came out 0.03 eV above the valence-band top and 1.22 eV below the conduction-band bottom. (+2/+1) isn't settled, and came out 0.35 eV above the valence-band top and 0.90 eV below the conduction-band bottom. (+1/0) lies 0.47 eV above the valence-band top and 0.78 eV below the conduction-band bottom. (0/−2) isn't settled, and came out 0.69 eV above the valence-band top and 0.56 eV below the conduction-band bottom. It takes more than one electron at once, but there the charge −1 lies 0.04 eV higher, so near that a negative U isn't shown.", "Counting from the valence-band top, the study from r²SCAN's energies, in the same gap, has (+1/0) at 0.60 eV; (0/−1) at 0.68 eV; (−1/−2) at 0.87 eV.", "At a charge of +1, its 3 nearest Nb (at first 2.91 Å away) move about 0.05 Å outwards, and its 4 nearest Te (at first 2.93 to 3.26 Å away) move by up to 0.3 Å outwards and 0.1 Å inwards. At a charge of 0, with one unpaired electron and 55% of the atoms' spin on two Nb, its 3 nearest Nb (at first 2.91 Å away) move about 0.05 Å outwards, and its 4 nearest Te (at first 2.93 to 3.26 Å away) move about 0.05 Å inwards. At a charge of +2, with one unpaired electron and 70% of the atoms' spin on three Nb, its 3 nearest Nb (at first 2.91 Å away) move about 0.05 Å outwards, and its 4 nearest Te (at first 2.93 to 3.26 Å away) move by up to 0.3 Å outwards and 0.1 Å inwards. At a charge of +3, its 3 nearest Nb (at first 2.91 Å away) move about 0.05 Å outwards, and its 4 nearest Te (at first 2.93 to 3.26 Å away) move by up to 0.2 Å outwards and 0.1 Å inwards. At a charge of −2, with one unpaired electron and 77% of the atoms' spin on three Nb, its 3 nearest Nb (at first 2.91 Å away) move about 0.1 Å outwards, and its 4 nearest Te (at first 2.93 to 3.26 Å away) move about 0.15 Å inwards.", "At a charge of +3 and +2 a carrier has a wide orbital, which in so small a cell gains up to 0.09 eV too much by exchange with itself, so it may be bound that much less.", "That near the valence-band top, and at so high a charge, (+3/+2) may not lie in the gap at all, given the error of the correction for the cell's size.", "The remaining notes are on the crystal's structure and ground state.", "Without spin–orbit coupling, a narrow gap in r²SCAN of a compound of Sb, Te, Hg or Tl can be too wide as well as too narrow."]}, "run_times": {"this_property": ["Our DFT code, HSE06 single point with band energies (20 atoms, 32 k-points, bands at 4 k-points): 3.6 min on 16 vCPUs (AMD EPYC).", "Our DFT code, r²SCAN single point with band energies (20 atoms, 4×4×4 k-mesh, bands at 4 k-points): 28 s on 4 vCPUs (AMD EPYC).", "Our DFT code, r²SCAN DFPT Γ-point phonons, permittivity and Born charges with their ground state (20 atoms, 4×4×4 k-mesh, further k-points of its own for the field's response): 3.5 min on 16 vCPUs (AMD EPYC).", "pydefect, finite-size charge corrections, 28 runs: 2 to 4 s each on 4 vCPUs (AMD EPYC), summing to 77 s.", "Its runs, timed or not, include those on the perfect crystal, and the semilocal search for the defect's structures."]}}